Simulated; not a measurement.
{"material": "amorphous Al₆₉Hf₃₁ oxynitride with 20% N", "nominal_atomic_percent": {"Al": 27.55, "Hf": 12.38, "N": 12.01, "O": 48.06}, "how_its_cells_were_made": "The learned potential PET-MAD-S 1.6 cooled 6 melts of about 100 atoms (starting temperature 4000 to 4400 K) at 89 to 97 K/ps, with its pressure corrected to DFT's, to 45% of their starting temperature, and then to 300 K in a few ps. VASP, in r²SCAN+rVV10 without spin, then relaxed each glass's atoms and volume at 0 K. Springs kept the hot anions from pairing. So fast a quench leaves more disorder than a real glass has, and the composition may really crystallise or unmix.", "cell": "Number 3 of 6. One cell's values scatter about the glass's.", "atoms_in_the_cell": {"Al": 28, "Hf": 12, "N": 12, "O": 48}, "structure": {"method": "A learned potential's quench, last relaxed in r²SCAN+rVV10 by our DFT code.", "cubic_cell_side_angstrom": 10.382, "positions_angstrom": {"Al": [[10.29, 8.55, 2.0], [7.4, 6.26, 9.55], [0.58, 5.13, 6.97], [8.75, 6.25, 5.09], [3.6, 9.17, 2.24], [6.63, 7.84, 6.78], [2.88, 5.29, 9.01], [0.0, 1.47, 3.34], [9.05, 3.31, 5.54], [7.34, 0.73, 5.53], [7.67, 2.94, 1.96], [4.13, 8.79, 5.19], [1.47, 9.75, 4.15], [3.83, 5.89, 6.61], [4.72, 2.57, 5.96], [0.58, 2.76, 8.31], [5.41, 7.39, 1.32], [5.52, 10.33, 7.62], [0.79, 8.55, 9.28], [3.75, 8.3, 9.34], [8.7, 6.36, 1.85], [2.13, 1.08, 5.9], [8.2, 9.11, 8.56], [6.76, 4.81, 6.99], [9.73, 8.23, 6.42], [0.2, 5.53, 9.98], [2.91, 3.51, 3.84], [7.97, 1.41, 7.99]], "Hf": [[5.93, 5.38, 4.21], [2.97, 0.95, 9.0], [2.28, 6.46, 1.47], [4.73, 1.03, 3.2], [2.35, 3.02, 0.92], [5.16, 4.42, 1.43], [5.44, 3.23, 8.98], [6.14, 0.24, 0.4], [7.27, 8.74, 3.52], [9.89, 0.81, 0.14], [0.1, 4.36, 2.81], [1.62, 6.7, 4.49]], "N": [[1.38, 2.73, 2.83], [1.31, 1.75, 10.05], [3.45, 4.96, 0.38], [9.94, 8.98, 8.05], [3.73, 7.9, 0.79], [1.09, 4.6, 8.67], [8.02, 7.92, 5.51], [5.12, 9.17, 3.64], [0.27, 6.71, 2.31], [7.1, 7.67, 8.51], [3.99, 2.34, 10.05], [7.32, 10.24, 7.21]], "O": [[9.3, 2.84, 3.9], [9.4, 1.98, 8.83], [0.55, 8.35, 5.07], [0.93, 4.59, 0.92], [9.8, 6.43, 6.72], [3.22, 2.17, 5.01], [0.71, 0.88, 4.92], [8.69, 4.51, 1.91], [4.96, 6.17, 2.67], [9.16, 1.83, 1.64], [3.53, 6.86, 8.27], [6.54, 3.44, 0.46], [3.59, 7.11, 5.24], [8.21, 2.04, 6.33], [2.32, 5.16, 3.24], [2.35, 8.08, 3.06], [7.04, 4.79, 8.66], [4.34, 1.28, 7.32], [7.66, 6.39, 3.49], [4.35, 0.19, 1.33], [4.84, 9.78, 9.18], [8.58, 8.2, 2.06], [10.25, 5.37, 4.57], [0.22, 10.07, 2.84], [8.01, 0.02, 4.11], [3.99, 4.47, 7.86], [6.5, 1.54, 9.0], [8.12, 10.24, 9.96], [2.73, 9.81, 5.59], [1.32, 6.93, 9.97], [4.0, 2.99, 2.47], [4.37, 4.27, 5.0], [5.78, 6.15, 6.32], [2.07, 5.51, 6.15], [5.99, 3.26, 6.94], [0.26, 9.28, 0.41], [6.46, 3.88, 3.08], [6.5, 1.39, 2.05], [9.0, 6.21, 10.34], [6.36, 8.85, 1.33], [1.77, 1.69, 7.49], [5.18, 8.88, 6.6], [2.83, 0.16, 3.15], [7.86, 4.73, 5.6], [5.76, 1.43, 4.98], [2.35, 9.33, 9.0], [10.32, 3.52, 6.68], [6.38, 6.12, 0.63]]}}, "density": {"method": "The volume that VASP's r²SCAN+rVV10 gave after the learned potential's quench.", "known_error": "It was 4% from the measured density (root mean square) in 45 oxide glasses and dense films.", "g_per_cm3": 5.69}, "thermal_conductivity": {"method": "Calculated by the harmonic theory of Allen and Feldman, in r²SCAN+rVV10 without spin, by our plane-wave PAW DFT code. That relaxed the cell's atoms again at its volume, to 0.003 eV/Å, and found its force constants by perturbation theory, at 500 eV and Γ. They were interpolated to 4×4×4 wavevectors, with the long-ranged forces of the Born charges. A mode's diffusivity sums its couplings to the others by the heat flux, and we gave that sum's delta function a Gaussian's standard deviation of 1.4 meV, which is four spacings of the lower half of the modes. The modes have Bose–Einstein statistics, and the structure is frozen at every temperature. Anharmonicity, the long free paths of sound waves, any electrons' heat and a film's interfaces are left out.", "known_error": "It usually reads low, and it failed its check on films. For about 55 bulk oxide glasses at room temperature, it gave a median 0.8 of the measured value, and 0.65 to 1.1 for eight in ten. About a quarter of those were measured as diffusivities, which we multiplied by our own heat capacities. For 19 oxide and nitride films the median was 0.8 too, but that range was 0.5 to 1.6, and it predicted the changes between one laboratory's films no better than assuming none. In–Zn and In–Ga–Zn oxides read 0.45 to 0.75, and no oxide of Hf or Zr could be checked. Other temperatures are nearly unchecked, and the cold values can be much lower still, as Si₃N₄'s was at 100 K.", "at_300_k_w_per_m_k": 1.05, "along_x_y_and_z_at_300_k_w_per_m_k": [1.09, 1.05, 1.01], "by_temperature_w_per_m_k": {"100 K": 0.4, "150 K": 0.624, "200 K": 0.807, "250 K": 0.945, "300 K": 1.05, "400 K": 1.18, "500 K": 1.26, "600 K": 1.31}}, "dielectric_response": {"method": "Perturbation theory in r²SCAN+rVV10 by our DFT code, on a shifted 2×2×2 mesh, with the ions' part from the harmonic modes at Γ. One soft mode can dominate that part in a cell.", "known_error": "These weren't themselves checked against measurements. In 356 oxide cells both constants were a median 2% above those of a method in VASP, whose static constant erred by about 25% against measured oxides. That one was 1.6 to 1.8 times too high for five of nine films with much La or Zr, and only 0.4 to 0.6 of the four highest measured constants, those of Nb₂O₅, SrTa₂O₆, LaLuO₃ and a bismuth borate.", "electronic_dielectric_constant": 3.82, "static_dielectric_constant": 15.6, "mean_born_charges_e": {"Al": 2.87, "Hf": 4.43, "N": -2.53, "O": -2.15}}, "run_times": ["r²SCAN+rVV10 relaxation, perturbation theory with a field and Allen–Feldman sums in our DFT code (100 atoms): 434 s on 16 vCPUs (AMD EPYC)."]}